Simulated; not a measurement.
{"formula": "CrMn3Ga2C2", "space_group": "P3m1", "property": "magnetocrystalline anisotropy and orbital moments", "method": {"name": "r²SCAN with spin–orbit coupling, in the projected form, by second variation, summed by tetrahedra", "program": "dft", "known_error": "On 20 ferromagnetic metals in our tests, given their measured structures and orders, it had the measured easy direction for 16 and the anisotropy constant within a factor of two for 10, but another order can reverse its sign. r²SCAN has no unique form for spins that can tilt. On 60 random magnets with small cells, in the DFT code but with smearing, older PAW data and coarser k-meshes, the spin–orbit part in its multicollinear form, which we trust less, differed from the projected form's by a median of 21%, and had the other sign for 6. In the projected form, second variation came within 10% of self-consistent runs for 56 of the 58 of those that had both."}, "notes": ["The anisotropy is for 0 K, and includes the dipolar energy. We haven't tested the orbital moments against measurements.", "The remaining notes are on the crystal's structure and ground state.", "r²SCAN puts the magnetic metals Cr, Fe and Co too low in energy beside many of their compounds, so one that has been made can seem unstable, most of all where that element is among its competing phases.", "r²SCAN can give a metal moments that are too large, or that the real one lacks, and can choose the wrong order."], "values": {"anisotropy_constant_MJ_per_m3": -0.08, "anisotropy_energy_meV_per_magnetic_atom": -0.011, "easy_plane_at_right_angles_to": "c", "direction_is_clear_of_the_k_point_error": false, "orbital_moments_μB": {"spins along c": {"Cr": -0.012, "Mn1": 0.022, "Mn2": 0.021, "Mn3": 0.012}, "spins along a": {"Cr": -0.007, "Mn1": 0.027, "Mn2": 0.025, "Mn3": 0.011}}}, "structure": {"cell": {"a": 2.904, "c": 12.531}, "sites": [["Cr", "1a", 0, 0, 0], ["Mn", "1a", 0, 0, 0.3288], ["Mn", "1b", "1/3", "2/3", 0.4989], ["Mn", "1b", "1/3", "2/3", 0.827], ["Ga", "1a", 0, 0, 0.6632], ["Ga", "1b", "1/3", "2/3", 0.1638], ["C", "1c", "2/3", "1/3", 0.4132], ["C", "1c", "2/3", "1/3", 0.9156]], "relaxed_in": "r²SCAN", "starting_structure": "a calculated one from the Open Quantum Materials Database"}, "ground_state": {"method": "r²SCAN", "program": "dft", "energy_above_hull_meV_per_atom": 7, "magnetic_order": "antiferromagnetic"}, "notes_on_the_results": {"notes": ["In the calculated order, spins are parallel out to 3.99 Å, and opposed in all of the Mn2–Mn3 pairs at 4.11 Å and in none of the Cr–Mn1 pairs at 4.12 Å. An element's sites are numbered as they come in the structure. The real crystal's pattern can be another.", "Spin–orbit coupling is added to the collinear state by second variation. In r²SCAN the spin moments within atomic spheres are Cr ±1.85, Mn1 ±2.33, Mn2 ±2.44, Mn3 ±2.61, Ga2 ±0.10, C1 ±0.28, C2 ±0.25 μB. The magnetic atoms are taken to be those of Cr, Mn1, Mn2 and Mn3.", "The spins come out lying in the plane at right angles to c. Along c they cost 0.0115 meV per magnetic atom more, so K = −0.080 MJ/m³, to within about 0.057 from the k-points and how they are summed. K is too near its error, so which direction is easier isn't settled.", "In meV per magnetic atom, the energy along a less that along c is made of +0.114 from spin–orbit coupling in second variation with smearing, −0.016 from removing the smearing and −0.110 from the dipolar fields between the atoms (without a sample's shape). Half the change in each element's spin–orbit energy is Cr +0.030, Mn +0.074, Ga +0.010, C +0.000. That splits what two elements cause together equally between them, and would add up to the first part if second order were exact.", "Orbital moments are means over a site's atoms, projected on orthogonalised (Löwdin) atomic orbitals, in second variation, and positive where parallel to the atom's spin.", "The dipolar part is summed over the spin density of the run without spin–orbit coupling. It leaves out each atom's field on itself, taking an atom to be all the points that lie nearest to it. With touching spheres as the atoms, it would be −0.107 meV per magnetic atom, in place of −0.110.", "In its projected form, r²SCAN sees the spin density only along the direction that is being tested, so a tilt of the spins away from that direction has no exchange field.", "The finest k-mesh has 2,704 points. The directions' energies are summed on it by tetrahedra, which have no smearing but converge more slowly with the k-mesh. The density, the spin and orbital moments and the elements' shares have a Gaussian smearing of 0.1 eV. The PAW data and the cutoff, of 528 eV, are the defaults of the DFT code."]}, "run_times": {"this_property": ["r²SCAN single point (16 atoms, 338 k-points, spin-polarised): 61 s on 4 vCPUs (Intel Xeon).", "NumPy and SciPy, dipolar sum over the spin density: 10 s on 4 vCPUs (Intel Xeon).", "r²SCAN single point with force-theorem magnetic anisotropy, continued from the converged state, 2 runs (16 atoms, 338 k-points, spin-polarised): 5.3 min and 20 min (2,704-point k-mesh for the non-self-consistent bands) on 4 vCPUs (Intel Xeon).", "Together these used 1.8 vCPU-hours."]}}